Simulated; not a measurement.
{"formula": "MgNiPdF6", "space_group": "P4_2nm", "property": "magnetic ground state among collinear orders", "method": {"name": "r²SCAN+U (U = 2.4 eV on Ni)", "program": "dft", "known_error": "On oxides and halides with a U in our tests, it told rightly whether a magnet has a net moment or is an antiferromagnet in 158 of 184, missed measured ordered moments by 0.3 μB on average, and gave an order to 10 of 11 that really have none. Its competing phases and elements may have used any of our builds. Put on one zero, their energies agreed within 0.13 meV per atom in nine of ten, but about one magnetic run in fifty ended in another state."}, "notes": ["The moments are spins alone, and a site's is that within a sphere whose radius is about 0.4 of its atom's shortest bond.", "A label such as F1 counts that element's sites, in the structure's order."], "caution": "Some of these results are doubtful; see the notes after them.", "values": {"magnetic_order": "antiferromagnetic", "kind_of_order_is_decided_in_this_method": true, "net_moment_μB_per_formula_unit": 0.0, "site_moments_μB": {"Ni": [1.75, -1.75], "Pd": [1.42, -1.42], "F1": [0.04, -0.04], "F2": [0.04, -0.04], "F3": [0.09, -0.09]}, "list_of_orders": [{"order": "the ground state's order (spins opposed in none of the Ni–Pd pairs at 3.16 Å, all at 3.73 Å and none at 6.33 Å)", "energy_meV_per_magnetic_atom": -12.3}, {"order": "Ni opposed to Pd (spins opposed in all of the Ni–Pd pairs at 3.16 Å, all at 3.73 Å and all at 6.33 Å)", "energy_meV_per_magnetic_atom": -12.0}, {"order": "spins opposed in none of the Ni–Pd pairs at 3.16 Å, half at 3.73 Å and all at 6.33 Å", "energy_meV_per_magnetic_atom": -9.1}, {"order": "spins opposed in none of the Ni–Pd pairs at 3.16 Å, half at 3.73 Å and none at 6.33 Å", "energy_meV_per_magnetic_atom": -8.9}, {"order": "parallel spins", "energy_meV_per_magnetic_atom": 0}]}, "structure": {"cell": {"a": 4.777, "c": 9.474}, "sites": [["Mg", "2a", 0, 0, 0], ["Ni", "2a", 0, 0, 0.3347], ["Pd", "2a", 0, 0, 0.6672], ["F", "4c", 0.1824, 0.1824, 0.1665], ["F", "4c", 0.2031, 0.2031, 0.8461], ["F", "4c", 0.2052, 0.2052, 0.4895]], "relaxed_in": "r²SCAN+U (U = 2.4 eV on Ni)", "starting_structure": "a calculated one from the Alexandria database"}, "ground_state": {"method": "r²SCAN+U", "program": "dft", "energy_above_hull_meV_per_atom": 20}, "notes_on_the_results": {"notes": ["By their coarse meshes of k-points, the list's energies can be several meV off.", "Spins are parallel out to 3.15 Å, and opposed in all of the Ni–Pd pairs at 3.73 Å and in none of the Ni–Ni pairs at 4.78 Å. The spins form alternating (100) layers, 2.4 Å apart.", "This is the lowest state found from 16 collinear starts. The list's distances and energies, per Ni or Pd atom, are from rougher runs with fewer k-points, on the structure relaxed from parallel spins. With the two compared states relaxed and with the full k-points, this state lies 12.9 meV per Ni or Pd atom below parallel spins. The list leaves out further states, from −7.7 up.", "The crystal has moments on Pd, which has no U, and in our tests on such compounds the gap in r²SCAN+U was typically a third of HSE06's."]}}